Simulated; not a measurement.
{"material": "amorphous Sn₇₁Ga₁₆Zn₁₃ oxide", "nominal_atomic_percent": {"Ga": 5.73, "O": 64.16, "Sn": 25.45, "Zn": 4.66}, "how_its_cells_were_made": "The learned potential PET-MAD-S 1.6 cooled 6 melts of about 102 atoms (starting temperature 3100 to 3700 K) at 68 to 81 K/ps, with its pressure corrected to DFT's, to 45% of their starting temperature, and then to 300 K in a few ps. VASP, in r²SCAN+rVV10 without spin, then relaxed each glass's atoms and volume at 0 K. Springs kept the hot anions from pairing. So fast a quench leaves more disorder than a real glass has, and the composition may really crystallise or unmix.", "cell": "Number 3 of 6. One cell's values scatter about the glass's.", "atoms_in_the_cell": {"Ga": 6, "O": 64, "Sn": 25, "Zn": 5}, "structure": {"method": "A learned potential's quench, last relaxed in r²SCAN+rVV10 by our DFT code.", "cubic_cell_side_angstrom": 10.871, "positions_angstrom": {"Ga": [[6.45, 10.24, 2.22], [2.82, 2.69, 1.29], [7.61, 5.67, 7.55], [4.35, 1.62, 3.85], [1.1, 0.18, 7.93], [8.32, 0.39, 8.22]], "O": [[9.61, 9.2, 0.85], [9.35, 5.99, 7.75], [1.38, 7.4, 10.39], [7.67, 9.92, 9.18], [7.05, 3.19, 1.35], [2.32, 4.11, 0.21], [3.39, 3.82, 5.99], [7.41, 4.71, 9.18], [7.7, 0.28, 1.29], [3.42, 8.49, 7.77], [3.26, 9.12, 4.43], [4.27, 6.98, 5.91], [10.62, 5.34, 2.52], [0.3, 8.95, 3.75], [1.54, 10.02, 6.49], [10.13, 0.6, 7.79], [7.64, 0.68, 6.53], [6.0, 2.6, 4.3], [10.39, 3.48, 8.0], [5.37, 0.84, 10.18], [4.1, 0.95, 5.58], [2.03, 6.46, 4.85], [10.27, 0.5, 2.23], [7.85, 2.1, 9.07], [1.24, 2.95, 2.15], [7.65, 5.13, 3.43], [6.92, 7.21, 6.75], [2.34, 6.74, 2.38], [1.51, 1.85, 7.13], [4.74, 5.26, 4.02], [7.96, 6.56, 0.46], [1.39, 10.57, 9.67], [5.55, 2.53, 7.39], [4.92, 0.1, 2.89], [9.46, 2.74, 3.14], [4.22, 8.45, 2.17], [10.39, 5.15, 10.26], [6.86, 8.69, 1.3], [2.39, 0.9, 3.58], [9.89, 8.15, 9.48], [10.54, 0.82, 5.04], [0.57, 7.63, 7.35], [2.97, 0.86, 0.9], [4.2, 2.95, 2.52], [5.74, 5.84, 1.7], [5.19, 4.07, 10.45], [6.48, 7.46, 9.41], [4.13, 6.37, 10.46], [1.95, 5.53, 8.25], [3.45, 0.28, 8.02], [8.85, 3.23, 5.67], [9.83, 2.72, 0.22], [9.03, 7.69, 3.12], [10.26, 6.05, 5.0], [3.58, 2.83, 8.98], [5.57, 9.43, 6.51], [0.46, 3.38, 4.89], [6.15, 7.75, 3.97], [6.81, 4.55, 6.26], [1.73, 9.25, 1.34], [7.64, 10.1, 3.75], [4.86, 5.62, 8.05], [4.0, 9.09, 10.43], [9.03, 8.96, 5.92]], "Sn": [[3.33, 4.77, 9.49], [0.52, 6.93, 3.47], [7.32, 6.97, 2.44], [4.92, 5.11, 6.05], [10.48, 2.25, 6.49], [3.07, 7.68, 0.65], [5.25, 7.75, 7.82], [5.93, 4.07, 2.76], [8.06, 8.49, 10.44], [9.48, 4.49, 4.06], [3.49, 2.14, 7.12], [5.88, 2.53, 9.41], [3.55, 9.93, 6.27], [7.04, 2.46, 6.01], [8.62, 1.95, 1.54], [7.14, 8.88, 5.36], [0.4, 9.14, 10.65], [6.19, 5.81, 10.57], [3.04, 10.16, 2.57], [3.93, 7.21, 3.84], [0.17, 6.45, 8.91], [3.57, 0.04, 10.04], [9.44, 9.65, 2.8], [9.2, 3.7, 9.5], [0.47, 1.73, 3.46]], "Zn": [[9.8, 7.3, 6.4], [10.77, 9.8, 5.55], [0.41, 4.33, 0.95], [2.32, 7.06, 6.86], [1.81, 4.62, 5.22]]}}, "density": {"method": "The volume that VASP's r²SCAN+rVV10 gave after the learned potential's quench.", "known_error": "It was 4% from the measured density (root mean square) in 45 oxide glasses and dense films.", "g_per_cm3": 6.12}, "thermal_conductivity": {"method": "Calculated by the harmonic theory of Allen and Feldman, in r²SCAN+rVV10 without spin, by our plane-wave PAW DFT code. That relaxed the cell's atoms again at its volume, to 0.003 eV/Å, and found its force constants by perturbation theory, at 500 eV and Γ. They were interpolated to 4×4×4 wavevectors, with the long-ranged forces of the Born charges. A mode's diffusivity sums its couplings to the others by the heat flux, and we gave that sum's delta function a Gaussian's standard deviation of 1 meV, which is four spacings of the lower half of the modes. The modes have Bose–Einstein statistics, and the structure is frozen at every temperature. Anharmonicity, the long free paths of sound waves, any electrons' heat and a film's interfaces are left out.", "known_error": "It usually reads low, and it failed its check on films. For about 55 bulk oxide glasses at room temperature, it gave a median 0.8 of the measured value, and 0.65 to 1.1 for eight in ten. About a quarter of those were measured as diffusivities, which we multiplied by our own heat capacities. For 19 oxide and nitride films the median was 0.8 too, but that range was 0.5 to 1.6, and it predicted the changes between one laboratory's films no better than assuming none. In–Zn and In–Ga–Zn oxides read 0.45 to 0.75, and no oxide of Hf or Zr could be checked. Other temperatures are nearly unchecked, and the cold values can be much lower still, as Si₃N₄'s was at 100 K.", "at_300_k_w_per_m_k": 0.766, "along_x_y_and_z_at_300_k_w_per_m_k": [0.787, 0.801, 0.71], "by_temperature_w_per_m_k": {"100 K": 0.426, "150 K": 0.562, "200 K": 0.655, "250 K": 0.72, "300 K": 0.766, "400 K": 0.823, "500 K": 0.855, "600 K": 0.874}}, "dielectric_response": {"method": "Perturbation theory in r²SCAN+rVV10 by our DFT code, on a shifted 2×2×2 mesh, with the ions' part from the harmonic modes at Γ. One soft mode can dominate that part in a cell.", "known_error": "These weren't themselves checked against measurements. In 356 oxide cells both constants were a median 2% above those of a method in VASP, whose static constant erred by about 25% against measured oxides. That one was 1.6 to 1.8 times too high for five of nine films with much La or Zr, and only 0.4 to 0.6 of the four highest measured constants, those of Nb₂O₅, SrTa₂O₆, LaLuO₃ and a bismuth borate.", "electronic_dielectric_constant": 4.11, "static_dielectric_constant": 14.2, "mean_born_charges_e": {"Ga": 3.01, "O": -2.03, "Sn": 4.04, "Zn": 2.19}}, "run_times": ["r²SCAN+rVV10 relaxation, perturbation theory with a field and Allen–Feldman sums in our DFT code (100 atoms): 676 s on 16 vCPUs (AMD EPYC)."]}